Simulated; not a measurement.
{"formula": "HfNiSn", "space_group": "F-43m", "property": "point defect", "of": {"defect": "Ni vacancy"}, "method": {"name": "HSE06 supercell at one k-point, with the atoms held where r²SCAN left them after a search in PBEsol, and corrected for its size", "program": "VASP 6.6.1, with our DFT code for the band gap and the permittivities, and pydefect 0.10.1 for the correction"}, "notes": ["Charges from +2 to −2 were calculated, in a supercell of 48 atoms whose images lie 10.5 Å apart. There, at one mean-value k-point, away from Γ, VASP relaxed ten defect structures with PBEsol, and then, with r²SCAN, the best at each charge that the defect held. A relaxation stops, often at its first step in the second functional, once it is predicted to gain under 4 meV more in the first or 8 meV in the second, and that gain is counted. One that runs out of steps may have up to 50 meV left. The size correction (after Kumagai and Oba) uses a static permittivity of 23.", "The remaining notes are on the crystal's structure and ground state.", "In an intermetallic compound, boride, carbide or silicide of a transition metal, the gap in r²SCAN can be too wide as well as too narrow."], "caution": "The crystal's structure or ground state is in some doubt; see the notes after the results.", "values": {"host_band_gap_eV": 0.46, "stable_charges": [0], "transition_levels": []}, "structure": {"cell": {"a": 6.077}, "sites": [["Hf", "4a", 0, 0, 0], ["Ni", "4c", 0.25, 0.25, 0.25], ["Sn", "4b", 0.5, 0.5, 0.5]], "relaxed_in": "r²SCAN", "starting_structure": "a calculated one from the Materials Project"}, "ground_state": {"method": "r²SCAN", "program": "our DFT code", "energy_above_hull_meV_per_atom": 0, "magnetic_order": "none"}, "notes_on_the_results": {"notes": ["VASP then ran HSE06 on one of the defect's structures and on the perfect cell, with the atoms held. Those are the states that were stable in r²SCAN or might become so, and the hybrid hasn't tested any other charge. The valence-band top is the perfect cell's highest level, moved by r²SCAN's step from its k-point to the true top, and the gap of 0.5 eV is HSE06's by our DFT code. These values leave out spin–orbit coupling, which narrows the ground state's gap by 0.07 eV.", "The defect is neutral at every Fermi level, with no level found in the gap. No positive state was found to be stable in the gap. No negative state was found to be stable in the gap.", "Counting from the valence-band top, the study from r²SCAN's energies, in the same gap, has no level in the gap.", "At a charge of 0, its 4 nearest Hf (at first 2.63 Å away) move about 0.05 Å inwards, and its 4 nearest Sn (at first 2.63 Å away) move by under 0.05 Å on average.", "The remaining notes are on the crystal's structure and ground state.", "Learned potentials relaxed some other structures of this formula and put them higher, and DFT didn't calculate them, so one may still be lower."], "on_the_method": {"known_error": "This sort of defect wasn't checked systematically, but donors' levels deeper than 0.1 eV were 0.3 eV from measured ones on average, and anion vacancies' 0.5 eV."}}, "run_times": {"this_property": ["Our DFT code, r²SCAN single point (3 atoms, 6×6×6 k-mesh): 5 s on 4 vCPUs (AMD EPYC).", "Our DFT code, HSE06 single point with band energies (3 atoms, 7×7×7 k-mesh, bands at 2 k-points): 20 s on 16 vCPUs (AMD EPYC).", "Our DFT code, r²SCAN single point with band energies (3 atoms, 7×7×7 k-mesh, bands at 4 k-points): 5 s on 4 vCPUs (AMD EPYC).", "Our DFT code, r²SCAN DFPT Γ-point phonons, permittivity and Born charges with their ground state (3 atoms, 7×7×7 k-mesh, further k-points of its own for the field's response): 38 s on 4 vCPUs (Intel Xeon Platinum 8259CL).", "pydefect, finite-size charge corrections, 8 runs: 1 to 2 s each on 4 vCPUs (AMD EPYC), summing to 15 s.", "Its runs, timed or not, include those on the perfect crystal, and the semilocal search for the defect's structures."]}}